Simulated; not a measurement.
{"formula": "RbAgNpSe3", "space_group": "Cmcm", "property": "Mössbauer parameters", "of": {"nucleus": "237Np"}, "method": {"name": "r²SCAN+rVV10", "program": "dft", "known_error": "In our tests its isomer shifts missed 6 measured ones by 6 mm/s on average, of a range of 92."}, "notes": ["The parameters are for atoms at rest. They are calculated with harder PAW data than usual. Velocities are for the γ ray of 59.54 keV. The coupling is eQVzz, for the ground level's tabulated quadrupole moment Q of +3886 mb (Stone, IAEA, INDC(NDS)-0833, 2021).", "The isomer shift is against NpAl₂, from the density at the nucleus by a straight line that is fitted to the measured shifts of 6 sites. So few sites, of which only one is in a metal, make the known error itself unsure. The one of Np(VI) was missed by 16 mm/s when it was left out of the fit. We haven't compared this nucleus's calculated couplings with measured ones.", "Spin–orbit coupling is left out, which can move the gradients at and beside Np. In our tests it moved some heavy elements' by next to nothing, and Bi's in Bi₂Se₃ by over half.", "The gradients are those of the magnetic state, whose order, uneven filling of the orbitals or slight distortion can give a site a gradient or an asymmetry that the structure's symmetry forbids.", "The remaining notes are on the crystal's structure and ground state.", "A partly filled 5f shell has several states in r²SCAN, and a calculation can end in one that is up to 0.1 eV per atom above the lowest, with another gap and another ranking of the magnetic orders.", "The ground state's moments on neptunium are the spins alone, without the orbital moments that spin–orbit coupling brings. The real moments on neptunium, and their order, may be quite different, or they may vanish.", "r²SCAN puts the filled 5f levels of neptunium too high and the empty ones too low, so the real gap may be much wider than r²SCAN's.", "r²SCAN+rVV10 can choose the wrong magnetic order, or give one to a crystal that really has none."], "caution": "The crystal's structure or ground state is in some doubt; see the notes after the results.", "structure": {"cell": {"a": 4.228, "b": 14.816, "c": 10.81}, "sites": [["Rb", "4c", 0, 0.2538, 0.25], ["Ag", "4c", 0, 0.5421, 0.25], ["Np", "4a", 0, 0, 0], ["Se", "4c", 0, 0.9354, 0.25], ["Se", "8f", 0, 0.3731, 0.5411]], "relaxed_in": "r²SCAN+rVV10", "starting_structure": "a calculated one from the Open Quantum Materials Database"}, "values": {"sites": {"Np": {"isomer_shift_mm_per_s": 4, "quadrupole_coupling_mm_per_s": null}}}, "ground_state": {"method": "r²SCAN+rVV10", "program": "dft", "energy_above_hull_meV_per_atom": 0, "magnetic_order": "antiferromagnetic", "kind_of_order_is_decided_in_this_method": false}, "notes_on_the_results": {"notes": ["At Np the calculation gives a quadrupole coupling eQVzz of −21.04 mm/s, from Vzz = −10.8 along a and η = 0.95, with Vzz in 10²¹ V/m².", "No quadrupole coupling is given as a value, since the f shell may be partly filled, and this calculation can't be relied on for which of its orbitals are filled.", "No hyperfine field is given, since at Np it usually comes mostly from the 5f electrons' orbital moment, which needs spin–orbit coupling.", "The remaining notes are on the crystal's structure and ground state.", "The magnetic order is undecided, since the lowest states are too close to rank with confidence."]}, "run_times": {"this_property": ["r²SCAN+rVV10 single point with electric field gradients (24 atoms, 144 k-points, spin-polarised, 800 eV cutoff): 34 min on 32 vCPUs (Intel Xeon)."]}}